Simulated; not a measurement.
{"formula": "CoIrZnAl", "space_group": "F-43m", "property": "orbital make-up of the electronic states", "method": {"name": "r²SCAN, with Löwdin's projections of the states", "program": "our DFT code", "known_error": "In our tests on 61 crystals, our DFT code and VASP agreed within 0.05 eV on a centre and 1 point on a share nine times in ten, but another choice of orbitals often changes a share by 10 to 60% of itself, and typically moves a centre by 0.1 eV, or by 0.3 for an early metal's d and 0.7 for a metal's p."}, "notes": ["Our DFT code projects the states on free atoms' orbitals, made orthogonal by Löwdin's method, and our own script averages over energy, so counts and shares are approximate.", "A shell's centre is the mean energy of the middle 80% of its filled states, over all its element's atoms, and its marks are the means around their 10% and 90% points. Its count includes its share of the bonds, so a formally empty shell has one too.", "In our tests against measurement (in arXiv:1505.05245 and arXiv:2007.11150), r²SCAN put the d states of Zn and Cd 1.6 to 3.2 eV too high.", "Energies are from the Fermi level, and states are counted down to −12 eV, or −17 for Zn 3d and Al 3p. A shell may have gaps between its marks, so its centre is a mean and needn't be a level. Weight in a distant band can pull a mark far out, and the centre too.", "Densities of states are of both spins, and are converged to about 5%, except beside narrow peaks and in dips. Those at the Fermi level are averaged over about 0.1 eV, so beside a steep edge they take in its tail.", "The rest of the states lies in shells that aren't named, such as most elements' outer s, or in no orbital, as between the atoms. Most metals' empty p shells aren't projected on, so their neighbours' counts and shares take in part of that weight.", "These states are calculated without spin–orbit coupling, which would split Ir 5d.", "The remaining notes are on the crystal's structure and ground state.", "r²SCAN puts the magnetic metals Cr, Fe and Co too low in energy beside many of their compounds, so one that has been made can seem unstable, most of all where that element is among its competing phases."], "caution": "The crystal's structure or ground state is in some doubt; see the notes after the results.", "structure": {"cell": {"a": 5.894}, "sites": [["Co", "4a", 0, 0, 0], ["Ir", "4b", 0.5, 0.5, 0.5], ["Zn", "4c", 0.25, 0.25, 0.25], ["Al", "4d", 0.75, 0.75, 0.75]], "relaxed_in": "r²SCAN", "starting_structure": "a calculated one from the Open Quantum Materials Database"}, "values": {"filled_shells": {"Co 3d": {"electrons_per_atom": 8.0, "centre_eV": -1.84, "lower_mark_eV": -3.9, "upper_mark_eV": -0.7}, "Ir 5d": {"electrons_per_atom": 8.4, "centre_eV": -3.04, "lower_mark_eV": -5.8, "upper_mark_eV": -1.2}, "Zn 3d": {"electrons_per_atom": 9.9, "centre_eV": -7.36, "lower_mark_eV": -7.7, "upper_mark_eV": -6.2}, "Al 3p": {"electrons_per_atom": 2.6, "centre_eV": -4.31, "lower_mark_eV": -8.0, "upper_mark_eV": -1.2}}, "states_at_the_fermi_level_per_eV_per_atom": 0.23, "mean_states_per_eV_per_atom_in_ranges_from_the_fermi_level": {"−1.5 to 0 eV": 0.89, "−0.3 to 0 eV": 0.26, "0 to 0.3 eV": 0.22, "0 to 1.5 eV": 0.38}, "shares_at_the_fermi_level_percent": {"Co 3d": 37, "Ir 5d": 22, "Al 3p": 19, "Zn 3d": 2, "the rest": 20}, "states_at_the_fermi_level_per_eV_per_atom_of_its_element": {"Co 3d": 0.34, "Ir 5d": 0.21, "Zn 3d": 0.016, "Al 3p": 0.17}}, "ground_state": {"method": "r²SCAN", "program": "our DFT code", "energy_above_hull_meV_per_atom": 75, "magnetic_order": "antiferromagnetic"}, "notes_on_the_results": {"notes": ["Within 1.5 eV of the Fermi level the density of states, per eV and atom and averaged over about 0.1 eV, is highest (1.56) at the lower end of that range. Within 1.5 eV of the Fermi level it is lowest (0.22) at +0.25 eV.", "The remaining notes are on the crystal's structure and ground state.", "Only some starts reach its moments, and DFT often gives such a metal moments that the real one lacks, so this one's may not be real."]}, "run_times": {"this_property": ["Our DFT code, r²SCAN single point with density of states (8 atoms, 10×10×10 k-mesh, 19×19×19 k-mesh for the density of states, spin-polarised): 73 s on 16 vCPUs (AMD EPYC)."]}}